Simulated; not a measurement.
{"formula": "Ba7Sr5Mo4N16", "space_group": "P2_1", "property": "effective masses", "method": {"name": "r²SCAN without spin–orbit coupling or phonons, as the bare bands' conductivity masses, averaged over each edge's carriers at 300 K", "program": "The DFT code and BoltzTraP2 26.3.1", "known_error": "We have no test on bands as narrow as its holes', whose masses depend strongly on the functional, and whose real carriers often hop as small polarons, while in our tests the electrons' masses of 12 semiconductors were 8% off HSE06's."}, "notes": ["A carrier's mass is the harmonic mean over directions.", "The distance to the next band is the least at one k-point, among the states within 0.1 eV of the edge.", "A density-of-states mass gives the effective density of states at 300 K, and can lie under the conductivity mass where a band isn't parabolic.", "Coordinates of k are in the reciprocal axes of the conventional cell.", "The remaining notes are on the crystal's structure and ground state.", "The gap in r²SCAN is typically 20 to 30% too narrow, by our tests."], "structure": {"cell": {"a": 10.016, "b": 10.613, "c": 12.015, "beta": 90.1}, "sites": [["Ba", "2a", 0.0509, 0, 0.379], ["Ba", "2a", 0.054, 0.5018, 0.1168], ["Ba", "2a", 0.1228, 0.8022, 0.6436], ["Ba", "2a", 0.3743, 0.7432, 0.3524], ["Ba", "2a", 0.3774, 0.2446, 0.1466], ["Ba", "2a", 0.4391, 0.0455, 0.8841], ["Ba", "2a", 0.4441, 0.5441, 0.616], ["Sr", "2a", 0.1278, 0.3065, 0.863], ["Sr", "2a", 0.2173, 0.3953, 0.3945], ["Sr", "2a", 0.2169, 0.8973, 0.1049], ["Sr", "2a", 0.2833, 0.1491, 0.6057], ["Sr", "2a", 0.2824, 0.6486, 0.8967], ["Mo", "2a", 0.0428, 0.6764, 0.3813], ["Mo", "2a", 0.0472, 0.1752, 0.1119], ["Mo", "2a", 0.4497, 0.3685, 0.8842], ["Mo", "2a", 0.4531, 0.8681, 0.6157], ["N", "2a", 0.05, 0.5417, 0.827], ["N", "2a", 0.0559, 0.0475, 0.6837], ["N", "2a", 0.0679, 0.779, 0.9693], ["N", "2a", 0.0715, 0.2785, 0.5354], ["N", "2a", 0.1207, 0.7778, 0.2729], ["N", "2a", 0.1252, 0.2736, 0.2225], ["N", "2a", 0.1744, 0.6137, 0.4773], ["N", "2a", 0.1784, 0.1164, 0.0145], ["N", "2a", 0.3218, 0.4317, 0.9823], ["N", "2a", 0.3242, 0.9312, 0.5182], ["N", "2a", 0.3641, 0.2678, 0.7793], ["N", "2a", 0.3716, 0.7655, 0.7216], ["N", "2a", 0.4304, 0.2666, 0.4658], ["N", "2a", 0.4325, 0.7655, 0.0358], ["N", "2a", 0.4482, 0.4959, 0.3165], ["N", "2a", 0.4506, 0.9958, 0.1828]], "relaxed_in": "r²SCAN", "starting_structure": "a calculated one from the Materials Project"}, "values": {"electron_mass_mₑ": 1.2, "electron_masses_by_direction_mₑ": {"along a": 0.7, "along b": 1.0, "along c": 19}, "electron_density_of_states_mass_mₑ": 1.8, "effective_density_of_conduction_states_at_300_K_per_cm3": 6.1e+19, "conduction_bottom_at": "zone-boundary point k = (0, 0, 0.5)", "distance_to_the_next_conduction_band_eV": 0.05, "hole_mass_mₑ": 7.4, "hole_masses_by_direction_mₑ": {"at 6° from the normal to the bc plane": 4.5, "at 6° from c": 9.2, "along b": 13}, "hole_density_of_states_mass_mₑ": 6.2, "effective_density_of_valence_states_at_300_K_per_cm3": 3.9e+20, "valence_top_at": "Γ", "distance_to_the_next_valence_band_eV": 0.0}, "ground_state": {"method": "r²SCAN", "program": "dft", "energy_above_hull_meV_per_atom": 0, "magnetic_order": "none"}, "run_times": {"this_property": ["r²SCAN single point with band energies, 6 runs (64 atoms, 8 k-points): from 21 s (bands at 1 k-point) to 22 min (bands at 320 k-points) on 16 vCPUs (Intel Xeon), summing to 57 min.", "BoltzTraP2, band interpolation and Boltzmann transport (64 atoms, 22 bands, 293 irreducible k-points): 5 s on 4 vCPUs (AMD EPYC).", "Together these used 15 vCPU-hours."]}}